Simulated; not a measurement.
{"formula": "Mg3Zn7Al2", "space_group": "R-3m", "property": "relaxed structure and formation energy", "method": {"name": "r²SCAN", "program": "dft", "known_error": "On alloys and other crystals with few anions or none in our tests, it missed measured formation enthalpies by 0.05 eV per atom and volumes by 1.5% on average. Its competing phases and elements may have used any of our builds. Put on one zero, their energies agreed within 0.13 meV per atom in nine of ten, but about one magnetic run in fifty ended in another state."}, "notes": ["A learned potential took the relaxation's first steps, and DFT finished it. No distortion of lower symmetry was looked for, except any that an order of spins or orbitals brings, so the crystal may be unstable against one.", "The hull is built from a list of measured and predicted phases of these elements, in the same method. Most of those were relaxed by a learned potential and then loosely by DFT, which in a few left the potential's cell as it was.", "The states at the Fermi level are averaged over about 0.1 eV.", "A label such as Mg1 counts that element's sites, in the structure's order.", "The formation energy is relative to hcp Mg, hcp Zn and fcc Al.", "Our list of phases has no other structure of this formula, so none was compared."], "structure": {"cell": {"a": 5.193, "c": 25.239}, "sites": [["Mg", "3a", 0, 0, 0], ["Mg", "6c", 0, 0, 0.1425], ["Zn", "3b", 0, 0, 0.5], ["Zn", "18h", 0.1642, 0.8358, 0.2476], ["Al", "6c", 0, 0, 0.3335]], "relaxed_in": "r²SCAN", "before_relaxation": {"source": "a calculated one from the Alexandria database", "space_group": "R-3m", "cell": {"a": 5.309, "c": 25.259}, "sites": [["Mg", "3a", 0, 0, 0], ["Mg", "6c", 0, 0, 0.1419], ["Zn", "3b", 0, 0, 0.5], ["Zn", "18h", 0.1637, 0.8363, 0.2478], ["Al", "6c", 0, 0, 0.3338]]}}, "values": {"formation_energy_eV_per_atom": -0.063, "energy_above_hull_meV_per_atom": 62, "cohesive_energy_eV_per_atom": 1.95, "band_gap_eV": 0.0, "states_at_fermi_level_per_eV_per_atom": 0.24, "unenhanced_sommerfeld_coefficient_mJ_per_K2_per_mol_of_atoms": 0.57, "density_g_per_cm3": 4.94, "volume_Å3_per_atom": 16.37, "magnetic_order": "none", "dimensions_of_bonding": 3, "is_polar": false, "nearest_neighbours_Å": {"Zn–Zn": 2.55, "Zn–Al": 2.62, "Mg–Zn": 2.97, "Mg–Al": 3.0}, "neighbours": {"Mg1": "6 Al at 3.00 Å, 12 Zn at 3.38 Å and 2 Mg at 3.60 Å", "Mg2": "12 Zn (6 at 2.97, 3 at 3.04 and 3 at 3.06 Å) and 4 Mg (3 at 3.24 and 1 at 3.60 Å)", "Zn1": "6 Zn at 2.55 Å and 6 Mg at 3.06 Å [icosahedron]", "Zn2": "5 Zn (1 at 2.55, 2 at 2.56 and 2 at 2.63 Å), 2 Al at 2.62 and 2.64 Å and 5 Mg (2 at 2.97, 1 at 3.04 and 2 at 3.38 Å) [icosahedron]", "Al": "6 Zn (3 at 2.62 and 3 at 2.64 Å), 3 Mg at 3.00 Å and 3 Al at 3.00 Å"}, "lowest_mixture_of_other_formulas": [{"formula": "MgZn2", "space_group": "P6_3/mmc", "share_of_atoms": 0.679, "formation_energy_eV_per_atom": -0.165, "structure_is_from": "the Materials Project"}, {"formula": "Al", "share_of_atoms": 0.167}, {"formula": "Mg2Zn11", "space_group": "Pm-3", "share_of_atoms": 0.155, "formation_energy_eV_per_atom": -0.084, "structure_is_from": "the Materials Project"}], "energy_above_that_mixture_meV_per_atom": 62}, "notes_on_the_results": {"notes": ["No lower state came from starting with parallel spins."]}, "run_times": {"relaxation_and_ground_state": ["The learned potential PET-MAD, first guess at the structure, which DFT may not use (12 atoms): 15 s on 4 vCPUs (AMD EPYC).", "r²SCAN single point, 5 runs (12 atoms): from 7 s (196 k-points, light settings) to 15 s (196 k-points, spin-polarised, light settings) on 4 vCPUs (AMD EPYC), summing to 61 s.", "r²SCAN relaxation, 2 runs (12 atoms): 8 s (196 k-points, 4 steps) and 10 s (500 k-points, 5 steps) on 16 vCPUs (AMD EPYC).", "r²SCAN single point with band energies (12 atoms, 256 k-points, bands at 150 k-points): 12 s on 16 vCPUs (AMD EPYC).", "Together these used 13 vCPU-minutes."]}}